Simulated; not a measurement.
{"step": "Mo(NH)I* → Mo(HI)N*", "face": "β-Mo₂N(001)", "about": "Part of a network of reactions for the thermal atomic layer deposition of Mo2N on itself. The slab was cut from the crystal at rev-vdW-DF2's lattice (a = 4.244, c = 7.987 Å), and is 10.3 Å thick, with its lowest 67% of atoms held and Mo and N outermost. In rev-vdW-DF2 it had the lowest surface energy of 12 endings with the film's own formula, of 8 low-index faces that aren't polar, each in its smallest cell. In rev-vdW-DF2's tests of this slab with Cl, CO and an adatom, a finer k-mesh than the energies' moved an energy of adsorption by up to 0.03 eV (1.3%), a wider cell (where the site was the same) by 0.01 eV (0.4%), and more held layers by 0.01 eV (0.6%), where the percentages are of those energies' mean size. In rev-vdW-DF2 3.5% of the bulk crystal's phonon modes are imaginary, down to 125i cm⁻¹, so it may distort, though this slab didn't. By that functional's static energies this ending would take up more N wherever the film is stable, so a lone fragment here binds to a face that would probably be partly covered. Vibrations are taken on a rigid slab, so by the reduced mass the stretch of a bond to one of its N, other than H's, can be a quarter or more too low. The film is taken to be this form of the crystal, though it may grow in another, or be amorphous.", "method": "Plane-wave PAW DFT in our DFT code. rev-vdW-DF2 made the structures and vibrations, from starts that learned potentials proposed, and r²SCAN+rVV10, optB88-vdW and RPBE are single points on those structures. optB88-vdW is close kin to rev-vdW-DF2, so their agreement shows little, and RPBE has no dispersion, so it binds large fragments too weakly. A star marks what is adsorbed. Each fragment is alone in its cell on a clean face, where a film that grows is crowded and rough. Energies are electronic, with no zero-point energy unless they say so. The slab is Mo72N36, with its lowest 72 atoms held, in a cell of 1.08 nm² by 27.5 Å, with a dipole correction. Its k-mesh is 2×2 shifted for structures and 3×3 shifted for energies, which are extrapolated from a Gaussian smearing of 0.2 eV. Each energy had a search for lower electronic states. rev-vdW-DF2's also tested for a magnet, and the other methods have spin only where it found one. Wavenumbers are with the slab held still, so by the reduced mass the stretch of a bond to one of its atoms is too low, by up to about half where that atom is much the lighter. Reactants and products are each at their lowest found, and apart, from runs that aren't among those timed here. Atoms count as bonded within 1.22 times the sum of their covalent radii plus 0.1 Å, and hollows of different stacking aren't told apart.", "search": "The learned potential PET-MAD began 36 scans and 80 guesses with the bonds half made, and refined the lowest. Another learned potential climbed from 32 copies of the lowest tops. DFT tried 2 of the lowest paths, and a lower one may exist. Moves between sites and conformers are taken to be faster than the step. One calculator jumped between all these structures, which is the likely cause of any warning on its trajectory's energy.", "known_errors": ["Against 15 barriers of small molecules on Ru, Rh, Ir and NiAl, derived from measurements (three are those of functionals that match molecular beams, one of them RPBE), the mean absolute error was 0.41 eV (46% of the mean size) in rev-vdW-DF2, 0.50 (55%) in r²SCAN+rVV10, 0.35 (39%) in optB88-vdW and 0.16 (18%) in RPBE. On average rev-vdW-DF2 put the 7 from the gas 0.56 eV (77%) too low, the 5 splittings on the surface 0.29 eV (31%) too low and the 3 recombinations 0.28 eV (22%) too high. In rev-vdW-DF2, 29 differences between them of over 0.2 eV (0.87 on average) were 58% off, and 86% had the right sign. So rev-vdW-DF2 missed our pass mark (0.2 eV and 25%, with differences under 50% off and 85% right in sign). RPBE met it. Trends between faces are barely tested. No measured case had a halogen, a precursor or a large ligand, or was on Mo or a silicide.", "In all 26 whole reactions that were checked against tabulated enthalpies (of metal halides, carbonyls and RuO₄), all four methods put the way from the gaseous precursor to the film too far uphill, by a mean 1.6 to 1.9 eV a molecule (47% to 57% of the mean size). Their spread doesn't show this error, and how it's shared among the steps is unknown.", "A random 162 steps were searched again on PET-MAD alone, about three times as hard and from another seed. In rev-vdW-DF2 its top was over 0.1 eV lower (about 14% of a typical barrier) in 24, and that much higher in 11. Only 10 of the lower ones were converged saddles that lead to the products, and those were at most 0.5 eV lower.", "As a test of the program alone, VASP made r²SCAN+rVV10 single points on the same structures for 1099 steps of smaller fragments without spin. Its barriers differed from our DFT code's by a mean 0.004 eV (0.6% of their mean size), and by at most 0.03."], "outcome": "The top is a saddle that was converged on DFT's forces, with a negative curvature along its mode. DFT relaxations from its two sides gave the structures before and after it. Those could stop at 0.05 eV/Å, so either may be a shelf and no true minimum.", "top_above_the_reactants_eV": {"r²SCAN+rVV10": 3.27, "optB88-vdW": 3.0, "RPBE": 2.98}, "reaction_energy_eV": {"rev-vdW-DF2": 2.19, "r²SCAN+rVV10": 2.34, "optB88-vdW": 2.19, "RPBE": 2.12, "range": "0.22 eV, 10% of their mean size (0.15 eV without RPBE)", "signs": "agree"}, "rates": {"about": "By transition-state theory, at kT/h over the highest in free energy of the top and the two sides, with no tunnelling, diffusion or count of equivalent paths. Where two fragments meet, a constant is per site, and is to be multiplied by both coverages. The adsorbate's atoms vibrate harmonically on a rigid slab, with imaginary modes and those under 50 cm⁻¹ raised to that, which understates the entropy of what is loosely bound.", "°C": [200, 300, 400], "forward": {"rev-vdW-DF2_zero_point_change_to_the_top_eV": -0.14, "rev-vdW-DF2_prefactor_over_the_top_at_300_°C_per_s": "8.5e+12", "log10_rate_constant_per_s": {"rev-vdW-DF2": [-17.6, -12.3, -8.5], "r²SCAN+rVV10": [-20.5, -14.6, -10.5], "optB88-vdW": [-17.6, -12.2, -8.4], "RPBE": [-17.3, -12.0, -8.2], "range": [3.2, 2.6, 2.3], "range_without_RPBE": [2.9, 2.4, 2.1]}}, "backward": {"rev-vdW-DF2_zero_point_change_to_the_top_eV": -0.03, "rev-vdW-DF2_prefactor_over_the_top_at_300_°C_per_s": "8.8e+12", "log10_rate_constant_per_s": {"rev-vdW-DF2": [4.5, 6.0, 7.1], "r²SCAN+rVV10": [3.3, 5.0, 6.2], "optB88-vdW": [4.6, 6.1, 7.1], "RPBE": [4.2, 5.7, 6.8], "range": [1.3, 1.1, 0.9], "range_without_RPBE": [1.3, 1.1, 0.9]}}}, "in_rev-vdW-DF2": {"apart": {"Mo(NH)I*": "Mo to 4 Mo; I to 1 Mo; N to 1 Mo", "Mo(HI)N*": "Mo to 4 Mo; N to 2 Mo"}, "along_the_path": {"before": {"eV_against_the_top_on_the_structures_mesh": -2.07, "parting_N3–H4_Å": 1.03, "forming_I2–H4_Å": 3.53, "bonded": "Mo to 2 Mo and 1 N; I to 1 Mo; N to 2 Mo"}, "top": {"eV_against_the_top_on_the_structures_mesh": 0.0, "parting_N3–H4_Å": 2.02, "forming_I2–H4_Å": 1.68, "bonded": "Mo to 2 Mo and 1 N; N to 2 Mo"}, "after": {"eV_against_the_top_on_the_structures_mesh": -0.16, "parting_N3–H4_Å": 4.55, "forming_I2–H4_Å": 1.69, "bonded": "Mo to 2 Mo and 1 N; N to 2 Mo"}}, "at_the_top": {"bonds_to_the_slab_Å": {"Mo1–N(s)": [2.12], "Mo1–Mo(s)": [2.29, 2.55], "N3–Mo(s)": [2.02, 2.08]}, "own_bonds_Å": {"Mo1–I2": 2.91, "Mo1–N3": 1.97, "I2–H4": 1.68}, "bader_charge_e": -0.43, "bader_charges_e": {"Mo1": 0.73, "I2": -0.04, "N3": -1.18, "H4": 0.06}, "work_function_eV": {"clean": 4.15, "with_it": 3.81}, "d_band_centre_of_the_bonded_atoms_when_clean_eV": -0.28, "largest_move_of_a_slab_atom_Å": 0.24, "wavenumbers_cm-1": "477i 15 30 76 154 160 240 256 323 511 573 1737", "structure_Å": "Mo1 0.00 0.00 1.57; I2 -0.89 1.81 3.66; N3 1.14 1.57 1.20; H4 0.40 2.51 2.84; Mo(s) -1.28 0.12 -0.33; N(s) 0.43 -1.52 0.15; Mo(s) 1.83 0.19 -0.20; Mo(s) 1.73 2.94 -0.17"}}, "doubts": ["Some of these results are doubtful; see the notes after them."], "notes_on_the_results": {"doubts": ["Mo(NH)I* had the program's warning on its electronic state: density in vacuum."]}, "run_times": ["a search for a fragment's poses with the learned potential PET-MAD (112 atoms): 710 s on 16 vCPUs (Intel Xeon).", "a search for a step's saddles with the learned potential PET-MAD (112 atoms): 4,328 s on 16 vCPUs (Intel Xeon).", "rev-vdW-DF2 search for a saddle and its ends in our DFT code, with the learned potential PET-MAD choosing the steps (112 atoms): 4,049 s on 16 vCPUs (Intel Xeon).", "rev-vdW-DF2 relaxation of a slab in our DFT code (108 atoms): 56 s on 16 vCPUs (AMD EPYC).", "rev-vdW-DF2 single point on a slab in our DFT code, with a search for lower electronic states, 3 runs (108 to 112 atoms): 31 to 1,487 s each on 16 vCPUs (AMD EPYC, Intel Xeon).", "r²SCAN+rVV10 single point on a slab in our DFT code, with a search for lower electronic states, 2 runs (108 to 112 atoms): 227 to 742 s each on 16 vCPUs (AMD EPYC, Intel Xeon).", "optB88-vdW single point on a slab in our DFT code, with a search for lower electronic states, 2 runs (108 to 112 atoms): 95 to 109 s each on 16 vCPUs (AMD EPYC, Intel Xeon).", "RPBE single point on a slab in our DFT code, with a search for lower electronic states, 2 runs (108 to 112 atoms): 122 to 136 s each on 16 vCPUs (Intel Xeon).", "searches for saddles and their ends with a learned potential, and not DFT (112 atoms): 34 s on one shared H100.", "rev-vdW-DF2 force constants of an adsorbate by finite differences in our DFT code (112 atoms): 777 s on 16 vCPUs (Intel Xeon)."]}